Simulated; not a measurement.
{"property": "core-level binding energies and their shifts (XPS)", "molecule": "SiF4", "molecule_name": "silicon tetrafluoride", "structure_from": "One conformer of a single free molecule, which r²SCAN+rVV10 in our DFT code relaxed from the learned potential OrbMol's. Some such vapours are largely dimers, and some of these compounds may never have been made.", "series": ["Core levels of SiFx, as free molecules, changing the number of F", "Core levels of the compounds SiX4, as free molecules, changing the ligands", "Core levels of the compounds MF4, as free molecules, changing the central atom M"], "definition": "A binding energy is the energy that takes one electron out of that atom's core shell, with the other electrons relaxed and the nuclei held, as in the main line of an X-ray photoelectron spectrum (XPS). It counts from the vacuum level. A shift is this line less the other, so that a positive one is a higher binding energy. Its initial-state part is the change in the depth of the shell's Kohn–Sham level without a hole, and its final-state part is the rest, which is negative where the hole is better screened. Satellites, multiplets and vibrations are left out.", "method": "Plane-wave PAW DFT in VASP 6.6.1, in r²SCAN, HSE06, RPBE and PBEsol, all on that one structure, with a cutoff of 450 eV, real-space projectors, Gaussian smearing of 0.05 eV and a cube 13 Å wide, with the Coulomb kernel cut off. The PAW files are Si_GW and F. Each energy is the difference of two self-consistent total energies, with and without the hole (ΔSCF). The hole is spherical and has no spin, and the rest of the core is frozen. The runs have no spin. The electron leaves the molecule. With a hole the bands' fillings are held, with few or no empty bands, so VASP's warnings of too few bands and of their order are expected. The energy is minimised until a step gains under 3 meV, or for at most 40 steps (twice, if those still gain over 30), in PBEsol from the ground state's orbitals, and then in each other functional from the last one's. That aims at the state which grows out of the ground state, though where the hole pulls an empty level down, electrons can drift into it. Charges are Bader's, from critic2, and count the hole's own. They're only a rough guide to a shift, since a hole makes its atom's basin swell, and the border between two atoms of one element moves easily.", "scale": "The calculation gives only differences, so each functional is made to match one measured line of each element, which no shift depends on: Si 2p3/2 at 107.1 eV in SiH4 gas (our estimate from the 107.3 eV that Ozaki et al., 2016 give for Si 2p, which we take for the doublet's centre); F 1s at 694.31 eV in HF gas (as given by Beach, 1985).", "known_errors": "Our lab check was on free molecules. r²SCAN missed 90 measured shifts between two gases or two atoms of one by 0.14 eV on average, or 7% of their mean size (HSE06 by 0.16 eV, RPBE by 0.21 eV and PBEsol by 0.17 eV), and by 0.8 at most, and had the right sign in 86 of the 86 of 0.2 eV or more. That met our own marks. On the molecules by which we chose the PAW files, r²SCAN's shifts differed on average from those of all-electron PySCF, whose whole core relaxes, by 0.18 eV for Si (7%; 6 molecules; 0.11 eV in the final-state part alone) and 0.03 eV for F (3%; 8 molecules; 0.01 eV in the final-state part alone). A line also depends on its structure: bonds 0.02 Å shorter moved one molecule's Hf 4f by 0.22 eV.", "second_code": "PySCF repeated the shifts on the same structures, also with a spherical hole that has no spin, but always in the line's own shell, and with the whole core relaxed. Its r²SCAN has all electrons, scalar relativity (X2C), and Dyall's triple-zeta basis, with its core functions on the hole's atom. That missed 84 of our check's measured shifts by 0.14 eV on average, or 7%, where VASP's r²SCAN missed them by 0.13. Its CCSD(T) correlates the valence of a Hartree–Fock state, in which our own script holds the hole as a fixed potential. It has no relativity, and def2-TZVP, which is uncontracted on the hole's atom. That missed 59 of our check's measured shifts by 0.07 eV on average, or 3%, where VASP's r²SCAN missed them by 0.10.", "lines": [{"line": "Si 2p3/2", "atom": "Si1", "which_is": "Si bonded to 4 F", "atoms_like_it_with_itself": 1, "bond_lengths_ang": {"F": [1.56, 1.56, 1.56, 1.56]}, "binding_energy_eV": {"r²SCAN": 111.87, "HSE06": 111.97, "RPBE": 111.54, "PBEsol": 111.59}, "shifts": [{"from": "free SiH4's Si bonded to 4 H", "eV": {"r²SCAN": 4.77, "HSE06": 4.87, "RPBE": 4.44, "PBEsol": 4.49}, "initial-state_part_in_r²SCAN_eV": 3.6, "final-state_part_in_r²SCAN_eV": 1.17}], "that_shift_in_PySCF": {"eV": {"r²SCAN": 4.35, "CCSD(T)": 4.62}}, "in_r²SCAN": {"bader_charge_without_and_with_the_hole_e": [3.27, 3.64]}}, {"line": "F 1s", "atom": "F2", "which_is": "F bonded to Si", "atoms_like_it_with_itself": 4, "bond_lengths_ang": {"Si": [1.56]}, "binding_energy_eV": {"r²SCAN": 694.57, "HSE06": 694.55, "RPBE": 694.34, "PBEsol": 694.52}, "shifts": [{"from": "free HF's F bonded to H", "eV": {"r²SCAN": 0.26, "HSE06": 0.24, "RPBE": 0.03, "PBEsol": 0.22}, "initial-state_part_in_r²SCAN_eV": 1.17, "final-state_part_in_r²SCAN_eV": -0.91}], "that_shift_in_PySCF": {"eV": {"r²SCAN": 0.23, "CCSD(T)": 0.33}}, "in_r²SCAN": {"bader_charge_without_and_with_the_hole_e": [-0.82, 0.03]}}], "agreement_of_the_functionals": {"shifts_whose_sign_they_agree_on": 1, "shifts_whose_sign_they_disagree_on": 0, "other_shifts_within_0.1_eV_of_zero_in_one_or_more": 1, "their_mean_span": "0.33 eV, or 13% of the shifts' mean size"}, "structure": {"about": "In Å. The atoms with lines are numbered.", "atoms": ["Si1 0.00 0.00 0.00", "F2 0.58 -0.61 1.31", "F -0.14 -1.12 -1.08", "F -1.40 0.62 0.29", "F 0.96 1.11 -0.52"]}, "run_times": ["a molecule's ground state and core hole in PySCF, in r²SCAN, 2 runs (5 atoms): 34 to 41 s each on 16 vCPUs (AMD EPYC, Intel Xeon).", "a molecule's ground state and core hole in PySCF, in CCSD(T), 2 runs (5 atoms): 174 to 331 s each on 16 vCPUs (AMD EPYC, Intel Xeon)."]}